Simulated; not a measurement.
{"formula": "Na6SnCl8", "space_group": "Fm-3m", "property": "electric field gradients and quadrupole couplings", "method": {"name": "r²SCAN+rVV10", "program": "dft", "known_error": "In our tests on 74 crystals, 83 quadrupole couplings of various elements lay typically 10% from the measured ones, and within 25% four times in five, though small ones can be far off."}, "notes": ["The gradients are for atoms at rest. Vzz is the tensor's principal value of largest size. A coupling is the size of eQVzz/h, for the isotope's tabulated quadrupole moment Q (Stone, IAEA, INDC(NDS)-0833, 2021). A site's number counts its element's sites in the structure's order.", "Spin–orbit coupling is left out, which can move the gradients at and beside Sn. In our tests it moved some heavy elements' by next to nothing, and Bi's in Bi₂Se₃ by over half.", "The remaining notes are on the crystal's structure and ground state.", "The gap of a halide in r²SCAN+rVV10 is typically 25 to 35% too narrow, by our tests."], "values": {"sites": {"Na": {"Vzz_1e21_V_per_m2": 0.099, "asymmetry": 0.64, "isotope": "23Na", "quadrupole_coupling_size_MHz": 0.248, "highest_NQR_line_MHz": 0.132}, "Sn": {"Vzz_1e21_V_per_m2": 0.0}, "Cl1": {"Vzz_1e21_V_per_m2": 0.0}, "Cl2": {"Vzz_1e21_V_per_m2": 2.11, "asymmetry": 0.0, "Vzz_axis": "along ⟨100⟩ (towards a neighbouring Sn)", "isotope": "35Cl", "quadrupole_coupling_size_MHz": 4.16, "highest_NQR_line_MHz": 2.08}}}, "structure": {"cell": {"a": 11.228}, "sites": [["Na", "24d", 0, 0.25, 0.25], ["Sn", "4a", 0, 0, 0], ["Cl", "8c", 0.25, 0.25, 0.25], ["Cl", "24e", 0.2509, 0, 0]], "relaxed_in": "r²SCAN+rVV10", "starting_structure": "a calculated one from the Alexandria database"}, "ground_state": {"method": "r²SCAN+rVV10", "program": "dft", "energy_above_hull_meV_per_atom": 28, "magnetic_order": "none"}, "notes_on_the_results": {"notes": ["By Löwdin's projections, Cl2's p orbital along the axis of Vzz holds 1.81 electrons, and the two across it 1.92 each on average. These counts move charge from anions to cations, so they compare only between sites with like neighbours, and to about 0.03 electron. In our tests an imbalance of under 0.2 electron followed the gradient poorly."]}, "run_times": {"this_property": ["r²SCAN+rVV10 single point with electric field gradients (15 atoms, 5×5×5 k-mesh): 18 s on 4 vCPUs (AMD EPYC).", "r²SCAN+rVV10 single point (15 atoms, 5×5×5 k-mesh): 44 s on 4 vCPUs (Intel Xeon).", "Together these used 4.1 vCPU-minutes."]}}